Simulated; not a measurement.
{"formula": "SmOCl", "space_group": "P4/nmm", "property": "band gap under pressure", "method": {"name": "r²SCAN, from cells of slightly less and more volume with the shape and atoms relaxed, at 0 K", "program": "our DFT code", "known_error": "In our tests of r²SCAN on nine mostly stiff crystals without moments, the gap's dE/d ln V was on average 1.0 eV from the measured one and its dE/dP 7 meV per GPa, though a soft crystal's error per GPa can be many times that; none of those tests used our PAW files with 4f in the core."}, "notes": ["With 4f held in the core, the band edges are those of the other electrons, and the real crystal may have a 4f level between them.", "The remaining notes are on the crystal's structure and ground state.", "Sm is calculated as trivalent, with its 4f electrons held in the core, so their moment and levels are left out. Its PAW file is pslibrary's, regenerated with an added f projector that was set by agreement with VASP.", "Sm's empty 4f level may really lie below the conduction band, and narrow the gap.", "The gap in r²SCAN is usually too narrow, unless a real 4f level lies inside it."], "caution": "The crystal's structure or ground state is in some doubt; see the notes after the results.", "structure": {"origin_choice": 2, "cell": {"a": 3.985, "c": 6.743}, "sites": [["Sm", "2c", 0.25, 0.25, 0.1719], ["O", "2a", 0.75, 0.25, 0], ["Cl", "2c", 0.25, 0.25, 0.6285]], "relaxed_in": "r²SCAN", "starting_structure": "a measured one from the Crystallography Open Database"}, "values": {"gap_slope_with_pressure_meV_per_GPa": -50.0, "gap_slope_with_log_volume_eV": 4.17, "least_direct_gap_slope_with_log_volume_eV": 4.17, "hydrostatic_bulk_modulus_GPa": 83.5}, "ground_state": {"method": "r²SCAN", "program": "our DFT code", "energy_above_hull_meV_per_atom": 0, "band_gap_eV": 5.34, "magnetic_order_without_4f_moments": "none"}, "notes_on_the_results": {"notes": ["With 2% less and more volume (steps of 0.02 in ln V), and the shape and atoms relaxed, the pressure changes by +1.79 and −1.54 GPa, which is a bulk modulus of 83.5 GPa. Each 1% of volume changes a by 0.22% and c by 0.56%.", "The r²SCAN gap changes by −83 meV when squeezed and by +84 meV when stretched, so dE/d ln V is 4.17 eV and dE/dP is −50.0 meV per GPa.", "The gap stays direct, so the least direct gap has nearly the same slope.", "The remaining notes are on the crystal's structure and ground state.", "Only estimates put some other structures of this formula higher, so one may still be lower. They rest partly on a stored DFT result in VASP's r²SCAN, shifted by a fit to the scale of our DFT code's r²SCAN, and partly on a structure that a learned potential relaxed, and DFT didn't."]}, "run_times": {"this_property": ["Our DFT code, r²SCAN relaxation in a fixed cell, 7 runs (6 atoms, 384 k-points): from 11 s (1 step) to 14 s (3 steps) on 4 vCPUs (AMD EPYC), summing to 91 s.", "Our DFT code, r²SCAN single point with band energies, 3 runs (6 atoms, 96 k-points, bands at 42 k-points): 6 s each on 4 vCPUs (AMD EPYC), summing to 18 s.", "Together these used 7.3 vCPU-minutes."]}}